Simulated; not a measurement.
{"formula": "SrCdMnF6", "space_group": "P4_2nm", "property": "band gap", "method": {"name": "HSE06, without phonons or spin–orbit coupling", "program": "dft", "known_error": "We have no test on such magnets, and in our tests on 44 magnetic insulators of 3d metals HSE06 missed the measured gap by 0.7 eV on average."}, "notes": ["The least direct gap is taken within one spin.", "HSE06's band edges were sought on its k-mesh, at points where the ground state's bands lie at or near their edges, and where its own levels pointed to a narrower gap. So a place that symmetry doesn't fix is usually taken from those bands, and is only rough.", "Excitations within a partly filled d shell can absorb light far below this gap.", "Coordinates of k are in the reciprocal axes of the conventional cell.", "The remaining notes are on the crystal's structure and ground state.", "r²SCAN+U can choose the wrong magnetic order, or give one to a crystal that really has none."], "caution": "The crystal's structure or ground state is in some doubt; see the notes after the results.", "values": {"band_gap_eV": 3.96, "gap_type": "indirect", "valence_top_at": "near k = (0.29, 0.12, 0.04)", "conduction_bottom_at": "Γ", "least_direct_gap_eV": 4.06, "least_direct_gap_at": "Γ", "sizes_of_the_largest_moments_within_atomic_spheres_μB": {"Mn": 4.29}}, "structure": {"cell": {"a": 5.179, "c": 10.592}, "sites": [["Sr", "2a", 0, 0, 0], ["Cd", "2a", 0, 0, 0.3315], ["Mn", "2a", 0, 0, 0.6668], ["F", "4c", 0.1768, 0.1768, 0.5057], ["F", "4c", 0.1968, 0.1968, 0.8163], ["F", "4c", 0.2104, 0.2104, 0.1764]], "relaxed_in": "r²SCAN+U (U = 1.7 eV on Mn)", "starting_structure": "a calculated one from the Alexandria database"}, "ground_state": {"method": "r²SCAN+U", "program": "dft", "energy_above_hull_meV_per_atom": 71, "band_gap_eV": 2.8, "magnetic_order": "ferromagnetic", "kind_of_order_is_decided_in_this_method": false}, "notes_on_the_results": {"notes": ["Both edges belong to the majority spin.", "The remaining notes are on the crystal's structure and ground state.", "The magnetic order is undecided, since the lowest states are too close to rank with confidence.", "The gap depends on the order: in r²SCAN+U and on the same k-points, another state, with opposed spins and no net moment, has a gap that is 0.18 eV wider."]}, "run_times": {"this_property": ["HSE06 single point with band energies (18 atoms, 32 k-points, bands at 1 k-point, spin-polarised): 29 s on 16 vCPUs (AMD EPYC)."]}}